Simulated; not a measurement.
{"formula": "Ga3AlP4", "space_group": "P-43m", "property": "a dopant's or impurity's charge states, levels and formation energy", "of": {"defect": "Pd on Ga's site"}, "series": ["Guests on Ga's site in Ga3AlP4 (P-43m)", "Pd on Ga's site in different crystals"], "results": {"r²SCAN": {"method": {"name": "r²SCAN supercell at one k-point, searched from several starting structures in PBEsol, corrected for its size, and set against HSE06's band edges, with the energies of the states that are stable or nearly so from a larger supercell of 96 atoms", "program": "VASP 6.6.1 for the supercells and the alignment of the band edges, and our DFT code for the host's permittivities, gap in HSE06 and competing phases, with our own scripts for the search, the relaxations and the size correction", "known_error": "As it's run here, against 33 measured levels of 4d and 5d metals on a site (21 in Si or Ge), this method was 0.18 eV off on average, or 14% of the gap (35% at worst), and mostly too high, where guessing mid-gap is 26% off. Any that it didn't find in the gap (5) count as at its edge. That passed our mark. The tests of the method as it's run here weren't blind: the calculation, and our rules for which values count, were refined after results on those cases had been seen, though nothing was fitted to them. Formation energies were checked only for 8 interstitial 3d metals in Si, and were 0.43 eV (16%) from measured ones on average, and mostly too low.", "formation_energies": "They are VASP's, all shifted by under 0.01 eV, which is our DFT code's difference from it on single points at a charge of −1, each with its own elements. That is because VASP's PAW files here are lighter."}, "values": {"host_band_gap_in_HSE06_eV": 2.29, "stable_charges": [1, 0, -1, -2, -3], "transition_levels": [{"charges": "+1/0", "above_valence_band_eV": 0.46, "below_conduction_band_eV": 1.83}, {"charges": "0/-1", "above_valence_band_eV": 1.09, "below_conduction_band_eV": 1.2}, {"charges": "-1/-2", "above_valence_band_eV": 1.43, "below_conduction_band_eV": 0.86}, {"charges": "-2/-3", "above_valence_band_eV": 2.17, "below_conduction_band_eV": 0.12}], "formation_energy_with_fermi_level_at_valence_band_top_eV": {"+2": 1.89, "+1": 1.88, "0": 2.34, "-1": 3.43, "-2": 4.86, "-3": 7.03}, "formation_energy_with_fermi_level_in_mid_gap_eV": 2.29, "growth_for_these_energies": {"favours_the_defect": "most", "chemical_potentials_from_elements_at_0_K_eV": {"Pd": -0.74, "Ga": -0.68}, "in_equilibrium_with": ["solid PdP₂ from the Materials Project", "solid GaP from the Materials Project", "solid AlP from the Materials Project", "solid PdAl from the Materials Project"]}, "unpaired_electrons": {"+1": null, "0": null, "-1": null, "-2": 1, "-3": 0}, "capture_of_a_carrier": {"charge_before": 0, "captures": "electron", "zero_phonon_line_eV": 1.2, "relaxation_energy_eV": 0.19, "mean_phonon_energy_meV": 29, "huang_rhys_factor": 6.3, "classical_barrier_to_nonradiative_capture_eV": 1.38, "emission_peak_if_radiative_eV": 1.01, "emission_width_at_300_K_eV": 0.24}}, "bader_charges": {"method": "Bader's partition of r²SCAN's density in our DFT code, on VASP's structures and spins, in units of e. They are usually much smaller than formal charges.", "by_the_cell's_charge": {"+1": {"guest": 0.01, "atom_that_it_replaces": 0.92, "nearest_neighbours": [{"element": "P", "count": 4, "mean_charge": -0.93, "in_the_perfect_crystal": -1.24}]}, "0": {"guest": 0.03, "atom_that_it_replaces": 0.92, "nearest_neighbours": [{"element": "P", "count": 4, "mean_charge": -1.03, "in_the_perfect_crystal": -1.24}]}, "−1": {"guest": -0.03, "atom_that_it_replaces": 0.92, "nearest_neighbours": [{"element": "P", "count": 4, "mean_charge": -1.1, "in_the_perfect_crystal": -1.24}]}, "−2": {"guest": -0.13, "atom_that_it_replaces": 0.92, "nearest_neighbours": [{"element": "P", "count": 4, "mean_charge": -1.16, "in_the_perfect_crystal": -1.24}]}, "−3": {"guest": -0.26, "atom_that_it_replaces": 0.92, "nearest_neighbours": [{"element": "P", "count": 4, "mean_charge": -1.19, "in_the_perfect_crystal": -1.24}]}}}, "second_code": {"method": "Our DFT code repeated the stable states in r²SCAN as single points on VASP's structures and spins, with its own PAW files and its own energies of the elements. It then searched each for a lower electronic state, with the spin free and the atoms held. The structures, the band edges, any change in a larger supercell and any hydrogen-like estimate are taken from the first calculation, so those aren't checked.", "levels_above_valence_band": {"(+1/0)": {"VASP_eV": 0.46, "dft_eV": 0.46, "difference_as_percent_of_the_gap": 0.0}, "(0/−1)": {"VASP_eV": 1.09, "dft_eV": 1.07, "difference_as_percent_of_the_gap": -0.6}, "(−1/−2)": {"VASP_eV": 1.43, "dft_eV": 1.42, "difference_as_percent_of_the_gap": -0.4}, "(−2/−3)": {"VASP_eV": 2.17, "dft_eV": 2.16, "difference_as_percent_of_the_gap": -0.6}}, "formation_energy_from_the_elements_in_mid_gap": {"VASP_eV": 2.22, "dft_eV": 2.22, "difference_as_percent": -0.1}, "search_by_charge": {"+1": "It found no state more than 0.05 eV lower.", "0": "It found no state more than 0.05 eV lower.", "−1": "It found no state more than 0.05 eV lower.", "−2": "It found no state more than 0.05 eV lower.", "−3": "It found no state more than 0.05 eV lower."}}, "g0w0": {"method": "Our DFT code ran G₀W₀ from r²SCAN, without spin–orbit coupling, on the host's own cell, with a k-mesh of 3×3×3, and on the defect's closed shells, with the supercell's 48 sites and one k-point. A closed shell's quasiparticle gives the level with the atoms held, and our own code corrects that for the cell's size, taking its charge as a point. VASP's energy of the relaxation that follows is added where an electron leaves, and subtracted where one arrives. A level that takes several electrons at once is the mean of its steps. These levels weren't converged in the cell's size or checked against measurements, and a d or f level can depend strongly on the functional from which G₀W₀ starts.", "host's_gap_eV": 2.5, "levels": {"(−2/−3)": {"r²SCAN's_level_as_percent_of_HSE06's_gap": 95, "G₀W₀'s_level_above_its_valence_band_eV": 2.37, "as_percent_of_its_gap": 95, "steps": [{"from_charge": -3, "to_charge": -2, "G₀W₀'s_level_with_the_atoms_held_eV": 2.16, "r²SCAN's_relaxation_energy_eV": 0.17, "change_in_a_larger_supercell_eV": 0.04}]}}}}, "HSE06": {"method": {"name": "HSE06 supercell at one k-point, with the atoms relaxed from where r²SCAN left them after a search in PBEsol, and from its own state with a further hole, and corrected for its size, with r²SCAN's changes of energy in a larger supercell of 96 atoms", "program": "Our DFT code, after the semilocal runs in VASP 6.6.1, with our own scripts for the search, the relaxations and the size correction", "known_error": "As it's run here, against 33 measured levels of 4d and 5d metals on a site (21 in Si or Ge), this method was 0.12 eV off on average, or 10% of the gap (32% at worst), and mostly too high, where guessing mid-gap is 26% off. Any that it didn't find in the gap (6) count as at its edge. That passed our mark. The tests of the method as it's run here weren't blind: the calculation, and our rules for which values count, were refined after results on those cases had been seen, though nothing was fitted to them."}, "values": {"host_band_gap_eV": 2.29, "stable_charges": [1, 0, -1, -2, -3], "transition_levels": [{"charges": "+1/0", "above_valence_band_eV": 0.36, "below_conduction_band_eV": 1.92}, {"charges": "0/-1", "above_valence_band_eV": 1.0, "below_conduction_band_eV": 1.29}, {"charges": "-1/-2", "above_valence_band_eV": 1.37, "below_conduction_band_eV": 0.91}, {"charges": "-2/-3", "above_valence_band_eV": 2.2, "below_conduction_band_eV": 0.09}], "capture_of_a_carrier": {"charge_before": 0, "captures": "electron", "zero_phonon_line_eV": 1.29, "relaxation_energy_eV": 0.2, "mean_phonon_energy_meV": 29, "huang_rhys_factor": 6.9, "classical_barrier_to_nonradiative_capture_eV": 1.48, "emission_peak_if_radiative_eV": 1.09, "emission_width_at_300_K_eV": 0.25}}}, "DD-RSH-CAM": {"method": {"name": "DD-RSH-CAM supercell at one k-point, with the atoms relaxed from where r²SCAN left them after a search in PBEsol, and from its own state with a further hole, and corrected for its size, with r²SCAN's changes of energy in a larger supercell of 96 atoms", "program": "Our DFT code, after the semilocal runs in VASP 6.6.1, with our own scripts for the search, the relaxations and the size correction", "known_error": "As it's run here, against 31 measured levels of 4d and 5d metals on a site (21 in Si or Ge), this method was 0.17 eV off on average, or 13% of the gap (32% at worst), and mostly too high, where guessing mid-gap is 25% off. Any that it didn't find in the gap (6) count as at its edge. That passed our mark. It gave no value for 2 more. The tests of the method as it's run here weren't blind: the calculation, and our rules for which values count, were refined after results on those cases had been seen, though nothing was fitted to them."}, "values": {"host_band_gap_eV": 2.37, "stable_charges": [1, 0, -1, -2, -3], "transition_levels": [{"charges": "+1/0", "above_valence_band_eV": 0.42, "below_conduction_band_eV": 1.96}, {"charges": "0/-1", "above_valence_band_eV": 1.06, "below_conduction_band_eV": 1.31}, {"charges": "-1/-2", "above_valence_band_eV": 1.48, "below_conduction_band_eV": 0.9}, {"charges": "-2/-3", "above_valence_band_eV": 2.32, "below_conduction_band_eV": 0.06}], "capture_of_a_carrier": {"charge_before": 0, "captures": "electron", "zero_phonon_line_eV": 1.31, "relaxation_energy_eV": 0.2, "mean_phonon_energy_meV": 30, "huang_rhys_factor": 6.9, "classical_barrier_to_nonradiative_capture_eV": 1.51, "emission_peak_if_radiative_eV": 1.11, "emission_width_at_300_K_eV": 0.25}}}}, "agreement": "The functionals r²SCAN, HSE06 and DD-RSH-CAM agree that this defect can turn positive (a donor level) or negative (an acceptor level), and that it is stable at a charge of +1, 0, −1, −2 and −3. A level counts here however deep it is, and needn't dope the crystal. Of the levels that can be compared, (+1/0) differs most: r²SCAN, HSE06 and DD-RSH-CAM put it 20%, 16% and 18% of the way up their gaps, and differ by 4% of the gap. These results aren't independent: the hybrids start from r²SCAN's structures and spins, from each other's, or from their own with a further hole, and try no other charge, and r²SCAN takes HSE06's band edges.", "formation_energy_from_the_elements_in_mid_gap": {"about": "The guest comes from its element at 0 K, and any atom that it replaces returns to its own, so no compound limits their chemical potentials. The Fermi level is in the middle of HSE06's gap, and each method has its own lowest charge there. The elements have r²SCAN's structures and magnetic orders in each method, but for weak moments and moves worth under 0.05 eV, and any change that r²SCAN found in a larger supercell is added in each, unless the notes on HSE06 say otherwise. Unless it's noted otherwise, the r²SCAN and rev-vdW-DF2 values are VASP's, shifted by our DFT code's difference from it on single points in r²SCAN. The HSE06 value comes from the same code and supercells as its levels, with no dispersion forces. The rev-vdW-DF2 value comes from single points in VASP on r²SCAN's structures and spins, at each charge within 0.5 eV of the lowest in r²SCAN. HSE06's and rev-vdW-DF2's formation energies haven't been checked against measurements. HSE06's value rests on elemental Pd, and a hybrid is poorly suited to a metal with partly filled d bands.", "r²SCAN": {"program": "VASP, shifted towards our DFT code", "charge": -1, "energy_eV": 2.22}, "HSE06": {"program": "our DFT code", "charge": -1, "energy_eV": 2.09, "by_charge_with_fermi_level_at_valence_band_top_eV": {"+1": 1.87, "0": 2.24, "−1": 3.23, "−2": 4.61, "−3": 6.8}}, "rev-vdW-DF2": {"program": "VASP, shifted towards our DFT code", "charge": -1, "energy_eV": 2.08}, "agreement": {"on_the_sign": "they agree", "spread_eV": 0.14, "spread_as_percent_of_the_mean_size": 7}}, "explaining_quantities": {"about": "These are for the first supercell, and the charges that came out stable, except those whose energy is only an estimate. Each functional relaxes from the last one's structure, and stops once it's predicted to gain under 8 meV more (16 in r²SCAN, after its first step), so distances may be a few hundredths of an Å off its own minimum, or still the last one's. One k-point can split bonds that should be equal, by as much as 6% for a soft centre in a narrow gap, and so a splitting of that size doesn't show a real distortion. A guest's move off its site may be false too. Orbitals are Kohn–Sham ones at the supercell's one k-point, which misses the band edges, and count from that functional's own valence-band top with no correction for the cell's charge, so they aren't transition levels. The nearest atoms needn't all be bonded.", "host_band_edges_on_r²SCAN's_structure_with_the_mean_potentials_aligned": {"r²SCAN": {"valence_band_top_eV": 0.0, "conduction_band_bottom_eV": 1.89}, "HSE06": {"valence_band_top_eV": -0.26, "conduction_band_bottom_eV": 2.03}}, "host_static_permittivity_in_r²SCAN_principal_values": [10.9, 10.9, 10.9], "r²SCAN": {"moments_and_shares": "within VASP's atomic spheres", "nearest_atoms_of_the_replaced_atom_Å": {"P": [2.36, 2.36, 2.36, 2.36]}, "by_charge": {"+1": {"is_settled": false, "nearest_atoms_Å": {"P": [2.31, 2.32, 2.37, 2.38]}, "guest_off_its_site_Å": 0.23, "largest_move_of_a_host_atom_Å": 0.19, "the_cell's_moment_μB": 0, "highest_filled_orbital": {"eV": -0.16, "percent_on_the_guest": 32}, "lowest_empty_orbital": {"eV": 0.16, "percent_on_the_guest": 37}}, "0": {"is_settled": false, "nearest_atoms_Å": {"P": [2.37, 2.37, 2.37, 2.38]}, "guest_off_its_site_Å": 0.01, "largest_move_of_a_host_atom_Å": 0.02, "the_cell's_moment_μB": 3, "moment_on_the_guest_μB": 0.85, "highest_filled_orbital": {"eV": 0.0, "percent_on_the_guest": 35}, "lowest_empty_orbital": {"eV": 0.58, "percent_on_the_guest": 45}}, "-1": {"is_settled": false, "nearest_atoms_Å": {"P": [2.35, 2.35, 2.39, 2.39]}, "guest_off_its_site_Å": 0.15, "largest_move_of_a_host_atom_Å": 0.11, "the_cell's_moment_μB": 2, "moment_on_the_guest_μB": 0.65, "highest_filled_orbital": {"eV": 0.47, "percent_on_the_guest": 45}, "lowest_empty_orbital": {"eV": 0.98, "percent_on_the_guest": 50}}, "-2": {"nearest_atoms_Å": {"P": [2.35, 2.35, 2.36, 2.36]}, "guest_off_its_site_Å": 0.02, "largest_move_of_a_host_atom_Å": 0.09, "the_cell's_moment_μB": 1, "moment_on_the_guest_μB": 0.35, "highest_filled_orbital": {"eV": 0.88, "percent_on_the_guest": 52}, "lowest_empty_orbital": {"eV": 1.29, "percent_on_the_guest": 53}}, "-3": {"nearest_atoms_Å": {"P": [2.33, 2.33, 2.34, 2.34]}, "guest_off_its_site_Å": 0.02, "largest_move_of_a_host_atom_Å": 0.1, "the_cell's_moment_μB": 0, "highest_filled_orbital": {"eV": 1.19, "percent_on_the_guest": 56}, "lowest_empty_orbital": {"eV": 2.27, "percent_on_the_guest": 4}}}}, "HSE06": {"moments_and_shares": "Hirshfeld's and Voronoi's, in our DFT code", "nearest_atoms_of_the_replaced_atom_Å": {"P": [2.36, 2.36, 2.36, 2.36]}, "by_charge": {"+1": {"nearest_atoms_Å": {"P": [2.31, 2.31, 2.36, 2.36]}, "guest_off_its_site_Å": 0.27, "largest_move_of_a_host_atom_Å": 0.23, "the_cell's_moment_μB": 0, "highest_filled_orbital": {"eV": -0.33, "percent_on_the_guest": 14}, "lowest_empty_orbital": {"eV": 0.57, "percent_on_the_guest": 24}}, "0": {"no_atom_moved_in_this_functional": true, "nearest_atoms_Å": {"P": [2.37, 2.37, 2.37, 2.38]}, "guest_off_its_site_Å": 0.01, "largest_move_of_a_host_atom_Å": 0.02, "the_cell's_moment_μB": 3, "moment_on_the_guest_μB": 0.95, "highest_filled_orbital": {"eV": -0.1, "percent_on_the_guest": 19}, "lowest_empty_orbital": {"eV": 1.04, "percent_on_the_guest": 29}}, "-1": {"no_atom_moved_in_this_functional": true, "nearest_atoms_Å": {"P": [2.35, 2.35, 2.39, 2.39]}, "guest_off_its_site_Å": 0.15, "largest_move_of_a_host_atom_Å": 0.11, "the_cell's_moment_μB": 2, "moment_on_the_guest_μB": 0.74, "highest_filled_orbital": {"eV": 0.36, "percent_on_the_guest": 25}, "lowest_empty_orbital": {"eV": 1.46, "percent_on_the_guest": 34}}, "-2": {"nearest_atoms_Å": {"P": [2.35, 2.35, 2.36, 2.36]}, "guest_off_its_site_Å": 0.02, "largest_move_of_a_host_atom_Å": 0.09, "the_cell's_moment_μB": 1, "moment_on_the_guest_μB": 0.42, "highest_filled_orbital": {"eV": 0.76, "percent_on_the_guest": 30}, "lowest_empty_orbital": {"eV": 1.84, "percent_on_the_guest": 36}}, "-3": {"nearest_atoms_Å": {"P": [2.33, 2.33, 2.34, 2.34]}, "guest_off_its_site_Å": 0.01, "largest_move_of_a_host_atom_Å": 0.1, "the_cell's_moment_μB": 0, "highest_filled_orbital": {"eV": 1.12, "percent_on_the_guest": 34}, "lowest_empty_orbital": {"eV": 2.69, "percent_on_the_guest": 1}}}}, "DD-RSH-CAM": {"moments_and_shares": "Hirshfeld's and Voronoi's, in our DFT code", "nearest_atoms_of_the_replaced_atom_Å": {"P": [2.37, 2.37, 2.37, 2.37]}, "by_charge": {"+1": {"nearest_atoms_Å": {"P": [2.31, 2.31, 2.36, 2.36]}, "guest_off_its_site_Å": 0.27, "largest_move_of_a_host_atom_Å": 0.24, "the_cell's_moment_μB": 0, "highest_filled_orbital": {"eV": -0.33, "percent_on_the_guest": 13}, "lowest_empty_orbital": {"eV": 0.75, "percent_on_the_guest": 23}}, "0": {"nearest_atoms_Å": {"P": [2.37, 2.37, 2.37, 2.37]}, "guest_off_its_site_Å": 0.01, "largest_move_of_a_host_atom_Å": 0.01, "the_cell's_moment_μB": 3, "moment_on_the_guest_μB": 0.98, "highest_filled_orbital": {"eV": -0.14, "percent_on_the_guest": 16}, "lowest_empty_orbital": {"eV": 1.23, "percent_on_the_guest": 29}}, "-1": {"nearest_atoms_Å": {"P": [2.35, 2.35, 2.38, 2.38]}, "guest_off_its_site_Å": 0.17, "largest_move_of_a_host_atom_Å": 0.13, "the_cell's_moment_μB": 2, "moment_on_the_guest_μB": 0.8, "highest_filled_orbital": {"eV": 0.29, "percent_on_the_guest": 21}, "lowest_empty_orbital": {"eV": 1.7, "percent_on_the_guest": 34}}, "-2": {"nearest_atoms_Å": {"P": [2.35, 2.35, 2.36, 2.37]}, "guest_off_its_site_Å": 0.02, "largest_move_of_a_host_atom_Å": 0.1, "the_cell's_moment_μB": 1, "moment_on_the_guest_μB": 0.47, "highest_filled_orbital": {"eV": 0.73, "percent_on_the_guest": 27}, "lowest_empty_orbital": {"eV": 2.12, "percent_on_the_guest": 37}}, "-3": {"nearest_atoms_Å": {"P": [2.33, 2.33, 2.34, 2.34]}, "guest_off_its_site_Å": 0.01, "largest_move_of_a_host_atom_Å": 0.1, "the_cell's_moment_μB": 0, "highest_filled_orbital": {"eV": 1.09, "percent_on_the_guest": 31}, "lowest_empty_orbital": {"eV": 2.81, "percent_on_the_guest": 1}}}}}, "structure": {"host": {"relaxed_in": "r²SCAN", "relaxed_by": "our DFT code", "cell": {"a": 5.459}, "sites": [["Ga", "3c", 0, 0.5, 0.5], ["Al", "1a", 0, 0, 0], ["P", "4e", 0.25, 0.25, 0.25]], "starting_structure": "an ordered model of a disordered alloy, made by putting other elements into a structure from the Materials Project or the Crystallography Open Database and relaxing it with the learned potential PET-OMat"}, "defect_in_r²SCAN": {"supercell_vectors_Å": [[-5.459, -5.459, 5.459], [-5.459, 5.459, 5.459], [-5.459, 0.0, -10.919]], "the_16_nearest_atoms_from_the_guest_by_charge_Å": {"+1, not settled": [["P", 1.48, -1.02, -1.46], ["P", -1.48, -1.01, 1.47], ["P", -1.3, 1.5, -1.3], ["P", 1.29, 1.51, 1.31], ["Al", -0.01, -2.44, -2.73], ["Ga", 2.73, -2.44, 0.01], ["Al", -0.01, -2.44, 2.73], ["Ga", -2.73, -2.44, 0.0], ["Ga", 2.72, 0.2, 2.73], ["Ga", -2.73, 0.2, -2.73], ["Ga", 2.7, 2.92, -0.03], ["Ga", -2.71, 2.92, 0.03], ["Al", 0.03, 2.92, -2.7], ["Al", -0.04, 2.93, 2.71], ["Ga", 2.82, 0.26, -2.83], ["Ga", -2.83, 0.26, 2.84]], "0, not settled": [["P", 1.38, -1.37, -1.37], ["P", 1.38, 1.37, 1.37], ["P", -1.37, 1.37, -1.37], ["P", -1.38, -1.37, 1.37], ["Al", 0.01, -2.72, 2.72], ["Al", -0.01, -2.72, -2.73], ["Al", 0.0, 2.73, 2.72], ["Ga", -2.73, 0.0, 2.73], ["Ga", -2.73, -2.73, -0.01], ["Ga", -2.73, 2.73, 0.0], ["Ga", 2.74, 0.0, 2.72], ["Ga", -2.73, 0.0, -2.73], ["Al", 0.01, 2.73, -2.73], ["Ga", 2.73, -2.73, 0.0], ["Ga", 2.74, 2.73, -0.01], ["Ga", 2.73, 0.0, -2.73]], "-1, not settled": [["P", 1.44, -1.18, -1.43], ["P", -1.45, -1.17, 1.43], ["P", 1.33, 1.47, 1.33], ["P", -1.34, 1.47, -1.32], ["Al", 0.03, -2.54, -2.71], ["Al", -0.03, -2.54, 2.72], ["Ga", 2.73, -2.55, -0.03], ["Ga", -2.74, -2.55, 0.04], ["Ga", 2.71, 0.16, 2.71], ["Ga", -2.72, 0.17, -2.71], ["Al", -0.01, 2.85, -2.69], ["Ga", 2.77, 0.14, -2.77], ["Al", 0.0, 2.85, 2.7], ["Ga", 2.71, 2.85, 0.01], ["Ga", -2.78, 0.14, 2.77], ["Ga", -2.71, 2.85, -0.01]], "-2": [["P", -1.39, -1.29, 1.39], ["P", 1.38, -1.29, -1.4], ["P", -1.39, 1.3, -1.39], ["P", 1.39, 1.3, 1.4], ["Al", -0.03, 2.68, -2.7], ["Ga", 2.71, -2.67, -0.06], ["Al", -0.04, -2.67, 2.71], ["Ga", 2.7, 2.68, 0.04], ["Ga", -2.7, 2.68, -0.04], ["Al", 0.03, -2.67, -2.71], ["Al", 0.03, 2.69, 2.7], ["Ga", -2.72, -2.67, 0.05], ["Ga", 2.76, -0.04, -2.75], ["Ga", 2.75, 0.05, 2.76], ["Ga", -2.77, -0.04, 2.75], ["Ga", -2.76, 0.05, -2.76]], "-3": [["P", 1.35, -1.35, -1.35], ["P", -1.34, -1.35, 1.35], ["P", -1.35, 1.36, -1.35], ["P", 1.34, 1.36, 1.36], ["Ga", -2.7, 0.07, -2.7], ["Ga", 2.69, 2.71, 0.06], ["Ga", 2.71, -0.07, -2.69], ["Al", -0.04, 2.71, -2.69], ["Ga", -2.71, -0.07, 2.7], ["Ga", -2.69, 2.71, -0.05], ["Ga", 2.7, 0.07, 2.71], ["Al", 0.04, 2.71, 2.7], ["Al", 0.07, -2.71, -2.71], ["Ga", 2.71, -2.71, -0.08], ["Al", -0.06, -2.71, 2.72], ["Ga", -2.71, -2.72, 0.08]]}}}, "notes": {"on all the methods": ["Charges from +3 to −3 were calculated, in a supercell of 48 atoms whose images lie 9.5 Å apart. There, at one mean-value k-point, away from Γ, VASP relaxed 70 defect structures with PBEsol, and then, with r²SCAN, the best at each charge that the defect held. A relaxation stops, often at its first step in the second functional, once it is predicted to gain under 4 meV more in the first or 8 meV in the second (16 after its first step), and that gain is counted. One that runs out of steps may have up to 50 meV left. The size correction (after Kumagai and Oba) uses a static permittivity of 10.9. Of the structures in PBEsol, 40 began from random distortions, at charges of +2, +1, 0, −1, −2 and −3. Where PBEsol left other forms near the best there, the lowest few were relaxed in r²SCAN too. That stage found no clearly lower state that is counted.", "At a charge of +2 the larger supercell changed the energy by far more than is usual, so the two cells may have relaxed to different structures, and the energies and levels there are less sure.", "Only the nearest neighbours are listed, so longer bonds may be left out.", "Every value leaves out spin–orbit coupling, which in r²SCAN narrows the host's gap by 0.02 eV (1%).", "The host was relaxed with its symmetry kept. On a coarser k-mesh that both codes took, VASP's gap with the supercell's PAW files differs from our DFT code's in HSE06 by +0.000 eV (+0.0%), and in DD-RSH-CAM by +0.007 eV (+0.3%).", "DD-RSH-CAM's share of exact exchange comes from the electronic permittivity in r²SCAN, and wasn't made self-consistent. Fitted to the screening in the random-phase approximation on r²SCAN's bands, its inverse range is 1.25 Å⁻¹.", "The search can still miss a lower structure. In 91 settled defects of a random sample, twelve further random starting structures at each charge that they held lowered the least energy at some Fermi level by over 0.1 eV in 11, in r²SCAN's first supercell. The median of those falls was 0.4 eV (17% of the gap), and the largest 1.9 eV. Counting unstable charges too, 27 of 424 states fell by over 0.1 eV. This record's values include no such further random structures.", "To scale any error here, 0.1 eV is 4.4% of this crystal's gap in HSE06. The tests and other runs of ours that the methods' notes cite mostly used earlier builds of the programs."], "on r²SCAN": ["Aligned by the mean electrostatic potential, HSE06's valence-band top lies 0.26 eV below r²SCAN's, and its conduction-band bottom 0.14 eV above r²SCAN's, whose gap is 1.89 eV with the supercell's settings. Unless it is said below, a deep level stays put while those edges move, so its depth changes by that edge's shift.", "With r²SCAN, VASP also relaxed the states that are stable or nearly so in a larger supercell, of 96 atoms whose images lie 13.4 Å apart, and corrected them likewise. That changed their energies by −0.62 eV at +2, −0.39 eV at +1, −0.14 eV at 0, +0.02 eV at −1, −0.12 eV at −2, −0.04 eV at −2 with the hole trapped, −0.15 eV at −2 with the hole trapped in another way and −0.08 eV at −3. The results include those changes, while the structures and the relaxation that follows a capture are the first cell's. Any other charge takes the change of the nearest one that was repeated without a trapped carrier. Counting from the valence-band top, the first cell alone gave (+1/0) at 0.21 eV; (0/−1) at 0.92 eV; (−1/−2) at 1.57 eV; (−2/−3) at 2.13 eV. A still larger cell might move (+1/0), (0/−1) and (−1/−2) by up to as much again, either way.", "At a charge of −1, with two unpaired electrons and 50% of the atoms' spin on one Pd, it has 4 P at 2.35 to 2.39 Å, where Ga had 4 P at 2.36 Å. At a charge of −2, with one unpaired electron and 55% of the atoms' spin on one Pd, it has 4 P at 2.35 Å, where Ga had 4 P at 2.36 Å. At a charge of 0, with three unpaired electrons and 45% of the atoms' spin on one Pd, it has 4 P at 2.37 Å, where Ga had 4 P at 2.36 Å. At a charge of +1, it has 4 P at 2.31 to 2.38 Å, where Ga had 4 P at 2.36 Å. At a charge of −3, it has 4 P at 2.34 Å, where Ga had 4 P at 2.36 Å.", "These energies put the crystal 3 meV per atom above its competing phases of other formulas, which is within the functional's error, so it is taken as level with them, which narrows the chemical potentials' range or fixes them.", "At a charge of 0 the defect can capture an electron from the conduction-band bottom, which frees 1.20 eV. The atoms then move, by 2.3 amu^½ Å in mass-weighted distance, and give 0.19 eV to phonons, so the emission peaks at 1.01 eV. Of that relaxation, 0.04 eV is the correction for the cell's size, mostly for the ions' polarisation beyond it. The motion and its forces are only those within the cell. By the forces that set off that motion, the phonons' mean energy is 29 meV, and so the Huang–Rhys factor is 6.3. That makes the band 0.17 eV wide at half its height in the cold, and 0.24 eV at 300 K. The two states' parabolas cross 1.4 eV up, which is the classical barrier to capture without light. Any error in HSE06's gap passes into these energies. Stiff modes rule the phonons' mean energy, so the Huang–Rhys factor is a lower bound. This isn't the light of a transition within Pd's own d or f shells, which wasn't calculated. In our tests of an earlier version of this method in GaN, emission peaks were 0.15 to 0.9 eV too low, or 4 to 26% of its gap.", "Where Pd has a partly filled d or f shell, its levels are less sure, since r²SCAN misplaces such a shell. The spin isn't settled, since in the first supercell, with two unpaired electrons the charge of +1 lies only about 0.03 eV higher than with none; and with one unpaired electron the charge of 0 lies only about 0.04 eV higher than with three; and with no unpaired electrons the charge of −1 lies only about 0.04 eV higher than with two. That near the conduction-band bottom, and at so high a charge, (−2/−3) may not lie in the gap at all, given the error of the correction for the cell's size.", "These numbers aren't settled, and are only for information. With the Fermi level at the valence-band top, the formation energy came out at 2.55 eV at a charge of +3.", "The level (−2/−3) lies inside r²SCAN's own conduction band, and would leave the gap if it moved with that edge to HSE06's.", "The chemical potentials rest on energies at 0 K in r²SCAN, by our DFT code, of the elements, the host and any competing phases, each relaxed within its symmetry and searched for lower magnetic states in small cells. Those phases were picked from lists of known and predicted crystals by earlier calculations and learned potentials' estimates, so one may have been missed. Unmeasured cells that seem to be only the host with a little of the guest weren't counted."], "on HSE06": ["Our DFT code then relaxed the perfect cell and twelve of the defect's structures in HSE06, on the same lattice. The perfect cell's atoms hardly moved. The valence-band top and the gap of 2.29 eV are HSE06's by our DFT code for the crystal's own cell, whose atoms were relaxed likewise, but on a k-mesh and with its symmetry kept. That hardly changed the gap.", "At each structure's end our DFT code searched for a lower electronic state, with the net spin free. The atoms were held in that search, so it can miss a state that is lower only once they have moved. For the states that count it found none more than 0.03 eV lower.", "At a charge of +1 the defect was also relaxed from this hybrid's state at a charge of 0, with a further hole put on another P nearby, which gave no clearly lower state with that hole trapped.", "With r²SCAN, VASP also relaxed the states that are stable or nearly so in a larger supercell, of 96 atoms whose images lie 13.4 Å apart, and corrected them likewise. That changed their energies by −0.62 eV at +2, −0.39 eV at +1, −0.14 eV at 0, +0.02 eV at −1, −0.12 eV at −2 and −0.08 eV at −3. HSE06 wasn't run in that cell, and its energies at those charges are given the same changes. A still larger cell might move a level by up to as much again, either way. Any other charge takes the change of the nearest one that was repeated without a trapped carrier. Where its own hole is spread and not trapped, that state takes the change of the one without it.", "As the Fermi level rises through the gap, the defect's charge goes from +1 to 0, then −1, then −2, then −3. (+1/0) lies 0.36 eV above the valence-band top and 1.92 eV below the conduction-band bottom. (0/−1) lies 1.00 eV above the valence-band top and 1.29 eV below the conduction-band bottom. (−1/−2) lies 1.37 eV above the valence-band top and 0.91 eV below the conduction-band bottom. (−2/−3) lies 2.20 eV above the valence-band top and 0.09 eV below the conduction-band bottom.", "Counting from the valence-band top, the study from r²SCAN's energies, in the same gap, has (+1/0) at 0.46 eV; (0/−1) at 1.09 eV; (−1/−2) at 1.43 eV; (−2/−3) at 2.17 eV.", "At a charge of −1, with two unpaired electrons and 37% of the atoms' spin on one Pd, it has 4 P at 2.35 to 2.39 Å, where Ga had 4 P at 2.36 Å. At a charge of 0, with three unpaired electrons and 32% of the atoms' spin on one Pd, it has 4 P at 2.37 Å, where Ga had 4 P at 2.36 Å. At a charge of −2, with one unpaired electron and 42% of the atoms' spin on one Pd, it has 4 P at 2.36 Å, where Ga had 4 P at 2.36 Å. At a charge of +1, it has 4 P at 2.31 to 2.36 Å, where Ga had 4 P at 2.36 Å, and lies 0.3 Å off the site. At a charge of −3, it has 4 P at 2.34 Å, where Ga had 4 P at 2.36 Å.", "The defect's own relaxation in HSE06 gained 0.01 eV at +3, 0.01 eV at +2, 0.01 eV at +1, 0.00 eV at 0, 0.00 eV at −1, 0.00 eV at −2 and 0.00 eV at −3.", "At a charge of 0 the defect can capture an electron from the conduction-band bottom, which frees 1.29 eV. The atoms then move, by 2.3 amu^½ Å in mass-weighted distance, and give 0.20 eV to phonons, so the emission peaks at 1.09 eV. Of that relaxation, 0.04 eV is the correction for the cell's size, mostly for the ions' polarisation beyond it. The motion and its forces are only those within the cell. By the forces that set off that motion, the phonons' mean energy is 29 meV, and so the Huang–Rhys factor is 6.9. That makes the band 0.18 eV wide at half its height in the cold, and 0.25 eV at 300 K. The two states' parabolas cross 1.5 eV up, which is the classical barrier to capture without light. Any error in HSE06's gap passes into these energies. Stiff modes rule the phonons' mean energy, so the Huang–Rhys factor is a lower bound. This isn't the light of a transition within Pd's own d or f shells, which wasn't calculated. This hybrid's light, as it's calculated here, wasn't checked against measurement.", "Where Pd has a partly filled d or f shell, its levels are less sure, since its starting structures and spins come from semilocal functionals, and a hybrid too can misplace such a shell. That near the conduction-band bottom, and at so high a charge, (−2/−3) may not lie in the gap at all, given the error of the correction for the cell's size.", "The search can miss holes that are trapped on separate anions, and the hybrid was given a further start for them only where its notes say so, on one choice of atoms. So a state with several holes may lie lower than any here, by some tenths of an eV or more, which would move or add levels on the valence band's side.", "A further hole began with its spin parallel to the others. "], "on DD-RSH-CAM": ["Our DFT code then relaxed the perfect cell and twelve of the defect's structures in DD-RSH-CAM, on the same lattice. The perfect cell's atoms moved by up to 0.01 Å, which gained 0.01 eV, and the defect's structures were given the same moves beforehand. The valence-band top and the gap of 2.38 eV are DD-RSH-CAM's by our DFT code for the crystal's own cell, whose atoms were relaxed likewise, but on a k-mesh and with its symmetry kept. That widened the gap by 0.01 eV. DD-RSH-CAM's share of exact exchange falls from 100% at short range to 11% at long range, which is the inverse of the crystal's electronic permittivity, and is half way between at 0.4 Å.", "At each structure's end our DFT code searched for a lower electronic state, with the net spin free. The atoms were held in that search, so it can miss a state that is lower only once they have moved. For the states that count it found none more than 0.03 eV lower.", "At a charge of +1 the defect was also relaxed from this hybrid's state at a charge of 0, with a further hole put on another P nearby, which gave no clearly lower state with that hole trapped.", "With r²SCAN, VASP also relaxed the states that are stable or nearly so in a larger supercell, of 96 atoms whose images lie 13.4 Å apart, and corrected them likewise. That changed their energies by −0.62 eV at +2, −0.39 eV at +1, −0.14 eV at 0, +0.02 eV at −1, −0.12 eV at −2 and −0.08 eV at −3. DD-RSH-CAM wasn't run in that cell, and its energies at those charges are given the same changes. A still larger cell might move a level by up to as much again, either way. Any other charge takes the change of the nearest one that was repeated without a trapped carrier. Where its own hole is spread and not trapped, that state takes the change of the one without it.", "As the Fermi level rises through the gap, the defect's charge goes from +1 to 0, then −1, then −2, then −3. (+1/0) lies 0.42 eV above the valence-band top and 1.96 eV below the conduction-band bottom. (0/−1) lies 1.06 eV above the valence-band top and 1.31 eV below the conduction-band bottom. (−1/−2) lies 1.48 eV above the valence-band top and 0.90 eV below the conduction-band bottom. (−2/−3) lies 2.32 eV above the valence-band top and 0.06 eV below the conduction-band bottom.", "Counting from the valence-band top, the study from r²SCAN's energies, in HSE06's gap of 2.3 eV, has (+1/0) at 0.46 eV; (0/−1) at 1.09 eV; (−1/−2) at 1.43 eV; (−2/−3) at 2.17 eV. That puts (+1/0) 1.83 eV, (0/−1) 1.20 eV, (−1/−2) 0.86 eV and (−2/−3) 0.12 eV below HSE06's conduction-band bottom.", "At a charge of −1, with two unpaired electrons and 40% of the atoms' spin on one Pd, it has 4 P at 2.35 to 2.38 Å, where Ga had 4 P at 2.37 Å. At a charge of 0, with three unpaired electrons and 33% of the atoms' spin on one Pd, it has 4 P at 2.37 Å, where Ga had 4 P at 2.37 Å. At a charge of −2, with one unpaired electron and 47% of the atoms' spin on one Pd, it has 4 P at 2.36 Å, where Ga had 4 P at 2.37 Å. At a charge of +1, it has 4 P at 2.31 to 2.36 Å, where Ga had 4 P at 2.37 Å, and lies 0.3 Å off the site. At a charge of −3, it has 4 P at 2.33 Å, where Ga had 4 P at 2.37 Å.", "The defect's own relaxation in DD-RSH-CAM gained 0.01 eV at +3, 0.01 eV at +2, 0.03 eV at +1, 0.00 eV at 0, 0.01 eV at −1, 0.01 eV at −2 and 0.01 eV at −3.", "At a charge of 0 the defect can capture an electron from the conduction-band bottom, which frees 1.31 eV. The atoms then move, by 2.7 amu^½ Å in mass-weighted distance, and give 0.20 eV to phonons, so the emission peaks at 1.11 eV. Of that relaxation, 0.04 eV is the correction for the cell's size, mostly for the ions' polarisation beyond it. The motion and its forces are only those within the cell. By the forces that set off that motion, the phonons' mean energy is 30 meV, and so the Huang–Rhys factor is 6.9. That makes the band 0.18 eV wide at half its height in the cold, and 0.25 eV at 300 K. The two states' parabolas cross 1.5 eV up, which is the classical barrier to capture without light. Any error in DD-RSH-CAM's gap passes into these energies. Stiff modes rule the phonons' mean energy, so the Huang–Rhys factor is a lower bound. This isn't the light of a transition within Pd's own d or f shells, which wasn't calculated. This hybrid's light, as it's calculated here, wasn't checked against measurement.", "Where Pd has a partly filled d or f shell, its levels are less sure, since its starting structures and spins come from semilocal functionals, and a hybrid too can misplace such a shell. That near the conduction-band bottom, and at so high a charge, (−2/−3) may not lie in the gap at all, given the error of the correction for the cell's size.", "The search can miss holes that are trapped on separate anions, and the hybrid was given a further start for them only where its notes say so, on one choice of atoms. So a state with several holes may lie lower than any here, by some tenths of an eV or more, which would move or add levels on the valence band's side.", "A further hole began with its spin parallel to the others. "]}, "run_times": ["HSE06 single point, with a search for lower states, in our DFT code, 2 runs (48 atoms): 100 to 763 s each on 8 vCPUs (AMD EPYC, Intel Xeon).", "HSE06 relaxation, with a search for lower states, in our DFT code, 14 runs (48 atoms): 132 to 918 s each on 8 vCPUs (AMD EPYC, Intel Xeon).", "HSE06 band edges of the host in our DFT code, 2 runs (8 atoms): 13 s each on 16 vCPUs (AMD EPYC).", "HSE06 relaxation of the host's own cell in our DFT code (8 atoms): 9 s on 8 vCPUs (AMD EPYC).", "DD-RSH-CAM single point, with a search for lower states, in our DFT code, 2 runs (48 atoms): 170 to 391 s each on 8 vCPUs (AMD EPYC, Intel Xeon).", "DD-RSH-CAM relaxation, with a search for lower states, in our DFT code, 14 runs (48 atoms): 152 to 2,712 s each on 8 vCPUs (AMD EPYC, Intel Xeon).", "DD-RSH-CAM band edges of the host in our DFT code, 2 runs (8 atoms): 11 s each on 16 vCPUs (AMD EPYC).", "DD-RSH-CAM relaxation of the host's own cell in our DFT code (8 atoms): 35 s on 8 vCPUs (Intel Xeon).", "HSE06 single point of a reference in our DFT code, 2 runs (1 to 4 atoms): 12 to 24 s each on 8 vCPUs (AMD EPYC).", "r²SCAN single point, with a search for lower states, in our DFT code, 6 runs (48 atoms): 28 to 127 s each on 8 vCPUs (AMD EPYC, Intel Xeon).", "r²SCAN single point of a reference in our DFT code, 2 runs (1 to 4 atoms): 3 to 4 s each on 8 vCPUs (AMD EPYC).", "G₀W₀ of the host in our DFT code (8 atoms): 12 s on 16 vCPUs (Intel Xeon).", "G₀W₀ of a doped supercell in our DFT code (48 atoms): 42 s on 16 vCPUs (Intel Xeon)."]}